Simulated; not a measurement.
{"formula": "K4CeY3Se8", "space_group": "R-3m", "property": "band gap", "method": {"name": "HSE06, without phonons or spin–orbit coupling", "program": "dft", "known_error": "We have no test on such magnets, and in our tests on 44 magnetic insulators of 3d metals HSE06 missed the measured gap by 0.7 eV on average."}, "notes": ["Whether the gap is direct is left open, since the calculated cell is nearly 4 copies of a smaller one, whose bands it folds together.", "The remaining notes are on the crystal's structure and ground state.", "r²SCAN leaves the 4f electron of trivalent Ce at the Fermi level, which can make an insulator a metal. A partly filled 4f shell has several states in r²SCAN, and a calculation can end in one that is up to 0.1 eV per atom above the lowest.", "r²SCAN+rVV10 can choose the wrong magnetic order, or give one to a crystal that really has none."], "caution": "The crystal's structure or ground state is in some doubt; see the notes after the results.", "values": {"band_gap_eV": 2.79, "gap_type": null, "least_direct_gap_eV": null}, "structure": {"cell": {"a": 8.452, "c": 22.67}, "sites": [["K", "3a", 0, 0, 0], ["K", "9e", 0.5, 0, 0], ["Ce", "3b", 0, 0, 0.5], ["Y", "9d", 0.5, 0, 0.5], ["Se", "6c", 0, 0, 0.2357], ["Se", "18h", 0.1625, 0.8375, 0.0967]], "relaxed_in": "r²SCAN+rVV10", "starting_structure": "a calculated one from the Alexandria database"}, "ground_state": {"method": "r²SCAN+rVV10", "program": "dft", "energy_above_hull_meV_per_atom": 4, "band_gap_eV": 0.85, "magnetic_order": "ferromagnetic", "kind_of_order_is_decided_in_this_method": false}, "notes_on_the_results": {"notes": ["The remaining notes are on the crystal's structure and ground state.", "The magnetic order is undecided, since the lowest states are too close to rank with confidence. The spins lie 8.5 Å or more apart and hardly couple, so they would be paramagnetic at all but the lowest temperatures."]}, "run_times": {"this_property": ["HSE06 single point with band energies (16 atoms, 16 k-points, bands at 4 k-points, spin-polarised): 4.0 min on 16 vCPUs (Intel Xeon)."]}}